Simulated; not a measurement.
{"material": "amorphous SiO₂/largely crystalline HfO₂ with an oxide layer of 50% B and 50% Sc", "family": "dipole layers between amorphous silica and largely crystalline hafnia", "design": {"dopant": "B", "codopant": "Sc", "share": 50}, "added_cations_1e14_per_cm2": {"B": 3.63, "Sc": 3.63}, "method": "Learned potentials made this structure. NEP89 quenched the two films, and PET-MAD relaxed them, and then, with every mass set to 25 u, melted the middle of the stack at 5000 K, held it at 3200 K for 4.5 ps, cooled it to 1400 K in 9 ps and then to 100 K, and relaxed it. r²SCAN at 500 eV (PAW, Γ point, dipole correction) then relaxed it for up to 12 steps, towards 0.12 eV/Å. Atoms tagged 0 stayed where the potentials put them, and those tagged 2 moved as one body. The undoped stacks' and crystalline oxides' values were calculated beforehand in the DFT code, with the same PAW files. A threshold shift is the vacuum step of a blank, which is the same stack with a layer of HfO₂, less this stack's.", "check_against_measurements": "This method missed its check: for six elements, differences between mean shifts were 0.32 V off, where 0.25 was allowed and predicting no change gives 0.44. That supports a large change's direction, and not its size. The other quantities are unchecked. No measured shift was compared for B. Measured with Sc alone, in other stacks: −0.05 V for a whole film of its oxide, with fixed charge taken out (Adachi et al., ECS Transactions 11(4), 157, 2007).", "limits": "There is no silicon channel, gate metal or fixed charge, and the layer was put at the interface by hand. The potentials have no explicit long-range electrostatics. PET-MAD's energies favour large dipoles more than r²SCAN's do, so it probably exaggerates differences between layers. The slab's free faces can set its gap. The melt's height is fixed by an assumed volume for each oxide, which the added thickness mostly repeats.", "note": "This is one small glass. Its step scatters from glass to glass by 0.6 to 1.2 V, depending on the layer, so only the mean of many is a prediction. A state's shares are as the DFT code divides it among the atoms, and another division would give other shares.", "zero_of_the_shifts": "The blank only adds HfO₂ to HfO₂, which should shift nothing, yet its vacuum step lies 0.26 ± 0.05 V from that of the stack with no layer, for an unknown cause. So the zero of these shifts is unsure by about that much, and those from the blank were mostly more negative than the measured ones. This layer's mean shift is negative from the blank and positive from the stack with no layer, so the calculation doesn't show which way it moves a threshold.", "threshold_shift_of_all_cells_V": {"mean": -0.208, "standard_error": 0.075, "cells": 126, "mean_from_the_stack_with_no_layer": 0.061}, "r2SCAN": {"vacuum_step_hafnia_less_silica_eV": -2.162, "slab_gap_eV": 4.227, "highest_filled_state_shares": {"O": 0.95, "Si": 0.03, "Hf": 0.01, "B": 0.0, "Sc": 0.01}, "lowest_empty_state_shares": {"O": 0.4, "Si": 0.0, "Hf": 0.56, "B": 0.0, "Sc": 0.05}, "threshold_shift_V": 0.602, "largest_force_left_eV_per_angstrom": 0.069, "dopants": {"B": {"effective_coordination_number": 2.95, "oxygen_bond_angstrom": 1.374, "share_of_its_oxygens_on_Si": 0.0, "share_of_its_oxygens_on_Hf": 0.82}, "Sc": {"effective_coordination_number": 4.68, "oxygen_bond_angstrom": 2.059, "share_of_its_oxygens_on_Si": 0.19, "share_of_its_oxygens_on_Hf": 0.75}}, "Si_O_Si_bridges": 45, "oxygens_on_one_Si": 6, "O_O_bonds": 0}, "structure_from_the_learned_potentials": {"cell_angstrom": [10.5, 10.5, 29.0], "elements": "O O Si O O O O Si Si O O Si O O O Si O O Si Si Si O O Si O O O Si O O Si Si O O O O O Si Si O O O Si Si O O Si O O Si O O O O O O O O O Si O Si Si O O O O Si Si O O Si O Hf O Hf O Hf Hf O O Hf Hf O O O O Hf O O O O O O O Hf O Hf O Hf O Hf O O Hf O O Hf O O O Hf O Hf O O O O O Hf O O O Hf O O O O Hf Hf O Hf Hf Hf O O O Hf O O O O O Hf B O O O O O O O O Sc Sc Sc B O O O Sc B O B", "tags": "01110100010100111001001000001100110001001010111011101010000110101111011111221112112122221122211211111212211122222222111112111212122112122221122211111111111111111111", "positions_angstrom": [[2.293, 9.936, 7.34], [7.949, 0.533, 9.984], [5.399, 7.728, 12.098], [3.385, 3.345, 10.951], [10.026, 10.475, 7.545], [8.9, 7.37, 12.692], [7.614, 9.796, 6.236], [3.198, 8.731, 6.745], [0.568, 2.601, 8.813], [5.108, 0.409, 13.616], [9.346, 1.275, 5.448], [4.534, 0.022, 12.142], [1.461, 1.271, 8.82], [9.196, 4.045, 5.579], [3.36, 2.934, 13.546], [6.522, 5.919, 9.946], [0.573, 5.84, 12.475], [6.15, 9.936, 8.392], [1.002, 10.329, 8.239], [7.548, 3.799, 11.891], [3.392, 6.002, 7.621], [3.493, 7.612, 7.898], [6.41, 3.672, 13.032], [0.441, 7.893, 5.945], [5.853, 1.203, 6.43], [0.282, 7.858, 7.586], [1.754, 5.787, 7.688], [6.083, 5.442, 6.887], [6.801, 8.541, 11.827], [5.477, 0.429, 10.881], [0.398, 6.431, 8.397], [9.341, 2.633, 6.368], [7.882, 6.716, 10.266], [6.847, 4.406, 10.522], [2.081, 8.043, 5.673], [0.166, 2.857, 7.271], [4.703, 9.292, 6.263], [2.833, 4.461, 9.913], [6.062, 10.117, 6.775], [10.09, 9.16, 5.364], [1.156, 2.61, 12.504], [6.029, 2.026, 8.891], [1.224, 6.677, 11.269], [9.2, 10.286, 6.14], [1.021, 9.424, 9.554], [1.422, 3.85, 9.389], [0.182, 9.375, 10.909], [9.614, 5.577, 7.801], [10.225, 0.378, 11.421], [2.702, 2.407, 12.12], [9.78, 2.414, 9.749], [6.267, 6.156, 8.33], [6.043, 7.292, 19.856], [4.55, 5.86, 6.42], [3.142, 0.856, 11.91], [10.116, 6.56, 5.433], [7.469, 5.895, 6.114], [5.995, 3.833, 6.891], [8.076, 2.392, 7.348], [6.386, 0.576, 9.57], [2.56, 5.88, 10.745], [9.087, 5.544, 6.224], [9.079, 1.387, 10.773], [3.85, 4.76, 8.591], [1.105, 8.264, 11.731], [9.226, 8.79, 10.575], [5.352, 6.607, 10.882], [9.574, 5.964, 13.093], [6.465, 2.39, 7.373], [8.25, 2.334, 11.793], [0.273, 6.567, 9.957], [8.184, 7.872, 11.336], [6.466, 4.658, 20.028], [6.608, 3.745, 18.194], [4.761, 0.525, 21.627], [8.253, 1.786, 23.206], [7.76, 1.944, 18.557], [1.394, 3.166, 19.146], [5.396, 6.999, 15.543], [6.499, 2.938, 23.635], [2.717, 1.67, 19.102], [4.518, 5.741, 19.534], [9.999, 4.372, 22.103], [7.47, 0.268, 16.984], [4.76, 5.774, 21.621], [10.006, 0.496, 23.58], [1.249, 0.53, 21.622], [4.755, 7.034, 23.203], [4.139, 0.062, 17.314], [2.41, 3.768, 17.461], [10.008, 8.187, 23.633], [8.256, 8.502, 21.82], [4.757, 8.501, 21.814], [5.187, 5.145, 17.798], [1.746, 4.844, 14.805], [4.753, 1.786, 23.206], [7.747, 3.582, 16.484], [2.467, 5.512, 16.374], [9.852, 8.553, 16.62], [5.005, 3.544, 14.346], [2.96, 6.899, 19.009], [1.25, 1.787, 23.204], [5.104, 2.228, 15.805], [1.25, 3.254, 21.813], [1.252, 7.037, 23.2], [3.38, 9.57, 19.781], [9.819, 7.338, 19.929], [9.188, 5.174, 16.394], [6.509, 0.496, 23.577], [4.752, 3.248, 21.811], [3.002, 5.745, 23.565], [10.005, 9.624, 22.106], [8.248, 5.78, 21.622], [3.001, 4.367, 22.1], [8.25, 3.253, 21.815], [1.244, 5.778, 21.62], [10.488, 2.152, 18.217], [2.965, 4.474, 20.013], [0.583, 5.754, 17.422], [9.136, 1.988, 16.845], [1.137, 8.294, 18.222], [3.003, 8.184, 23.631], [4.421, 5.13, 15.347], [4.483, 0.742, 19.52], [8.293, 5.263, 18.282], [6.503, 5.745, 23.579], [6.391, 0.057, 19.21], [6.503, 8.186, 23.636], [3.172, 8.747, 17.894], [6.508, 9.62, 22.108], [8.261, 0.529, 21.624], [0.918, 6.382, 19.405], [8.048, 6.527, 19.713], [6.501, 4.371, 22.105], [9.621, 5.952, 14.679], [10.0, 2.938, 23.633], [3.003, 0.495, 23.573], [8.254, 7.034, 23.207], [3.002, 2.936, 23.631], [0.024, 4.548, 19.893], [1.434, 9.835, 16.614], [1.255, 8.504, 21.809], [9.999, 5.746, 23.575], [3.006, 9.62, 22.106], [1.044, 0.528, 15.963], [6.189, 8.897, 15.394], [7.551, 8.162, 18.399], [2.004, 1.468, 15.694], [3.33, 7.407, 16.237], [8.699, 4.773, 12.46], [10.103, 3.453, 15.789], [5.349, 7.01, 13.55], [4.272, 8.903, 12.028], [5.473, 0.202, 15.541], [7.913, 8.545, 16.432], [3.51, 2.089, 17.111], [0.518, 8.866, 17.148], [5.2, 8.074, 17.788], [5.102, 2.423, 18.502], [7.326, 6.601, 16.052], [1.156, 3.028, 14.448], [7.18, 0.718, 18.302], [10.234, 0.738, 15.673], [6.211, 7.972, 18.661]]}, "structure_after_r2SCAN": {"cell_angstrom": [10.5, 10.5, 29.0], "elements": "O O Si O O O O Si Si O O Si O O O Si O O Si Si Si O O Si O O O Si O O Si Si O O O O O Si Si O O O Si Si O O Si O O Si O O O O O O O O O Si O Si Si O O O O Si Si O O Si O Hf O Hf O Hf Hf O O Hf Hf O O O O Hf O O O O O O O Hf O Hf O Hf O Hf O O Hf O O Hf O O O Hf O Hf O O O O O Hf O O O Hf O O O O Hf Hf O Hf Hf Hf O O O Hf O O O O O Hf B O O O O O O O O Sc Sc Sc B O O O Sc B O B", "tags": "01110100010100111001001000001100110001001010111011101010000110101111011111221112112122221122211211111212211122222222111112111212122112122221122211111111111111111111", "positions_angstrom": [[2.293, 9.936, 7.34], [8.005, 0.506, 9.889], [5.375, 7.593, 12.05], [3.431, 3.285, 10.88], [10.026, 10.475, 7.545], [8.911, 7.246, 12.741], [7.614, 9.796, 6.236], [3.198, 8.731, 6.745], [0.568, 2.601, 8.813], [5.154, 0.284, 13.532], [9.346, 1.275, 5.448], [4.578, -0.104, 12.056], [1.461, 1.271, 8.82], [9.196, 4.045, 5.579], [3.404, 2.662, 13.438], [6.563, 5.863, 9.917], [0.638, 5.8, 12.436], [6.15, 9.936, 8.392], [1.002, 10.329, 8.239], [7.592, 3.741, 11.828], [3.392, 6.002, 7.621], [3.493, 7.612, 7.898], [6.454, 3.656, 12.969], [0.441, 7.893, 5.945], [5.853, 1.203, 6.43], [0.282, 7.858, 7.586], [1.754, 5.787, 7.688], [6.083, 5.442, 6.887], [6.798, 8.403, 11.91], [5.594, 0.343, 10.881], [0.398, 6.431, 8.397], [9.341, 2.633, 6.368], [7.91, 6.662, 10.284], [6.91, 4.344, 10.456], [2.081, 8.043, 5.673], [0.166, 2.857, 7.271], [4.703, 9.292, 6.263], [2.846, 4.44, 9.899], [6.062, 10.117, 6.775], [10.09, 9.16, 5.364], [1.212, 2.45, 12.332], [6.029, 2.026, 8.891], [1.268, 6.666, 11.247], [9.2, 10.286, 6.14], [0.984, 9.41, 9.544], [1.424, 3.846, 9.392], [0.181, 9.344, 10.917], [9.614, 5.577, 7.801], [10.224, 0.35, 11.411], [2.759, 2.261, 11.966], [9.786, 2.423, 9.756], [6.267, 6.156, 8.33], [6.172, 6.931, 19.635], [4.55, 5.86, 6.42], [3.2, 0.716, 11.734], [10.116, 6.56, 5.433], [7.469, 5.895, 6.114], [5.995, 3.833, 6.891], [8.076, 2.392, 7.348], [6.429, 0.571, 9.54], [2.597, 5.861, 10.726], [9.087, 5.544, 6.224], [9.096, 1.349, 10.734], [3.85, 4.76, 8.591], [1.134, 8.248, 11.723], [9.213, 8.747, 10.675], [5.36, 6.519, 10.81], [9.649, 5.845, 13.056], [6.465, 2.39, 7.373], [8.222, 2.244, 11.766], [0.29, 6.565, 9.957], [8.192, 7.781, 11.394], [6.605, 4.286, 19.817], [6.715, 3.346, 17.992], [4.912, 0.131, 21.411], [8.404, 1.393, 22.99], [7.884, 1.536, 18.35], [1.515, 2.778, 18.963], [5.419, 6.655, 15.408], [6.65, 2.544, 23.419], [2.839, 1.286, 18.913], [4.647, 5.37, 19.32], [10.15, 3.978, 21.888], [7.569, -0.104, 16.75], [4.911, 5.381, 21.405], [10.157, 0.102, 23.364], [1.4, 0.136, 21.406], [4.906, 6.64, 22.987], [4.27, -0.31, 17.143], [2.516, 3.398, 17.277], [10.159, 7.794, 23.417], [8.407, 8.109, 21.604], [4.909, 8.108, 21.598], [5.305, 4.75, 17.592], [1.789, 4.513, 14.643], [4.905, 1.393, 22.99], [7.842, 3.191, 16.287], [2.527, 5.157, 16.202], [9.958, 8.221, 16.449], [5.081, 3.192, 14.228], [3.073, 6.516, 18.813], [1.401, 1.393, 22.989], [5.247, 1.93, 15.739], [1.401, 2.86, 21.597], [1.403, 6.644, 22.984], [3.493, 9.178, 19.6], [9.931, 6.958, 19.729], [9.271, 4.787, 16.221], [6.66, 0.102, 23.362], [4.904, 2.855, 21.595], [3.153, 5.351, 23.349], [10.157, 9.23, 21.89], [8.4, 5.386, 21.406], [3.152, 3.974, 21.885], [8.401, 2.859, 21.599], [1.395, 5.384, 21.404], [10.602, 1.789, 18.006], [3.109, 4.091, 19.804], [0.67, 5.361, 17.267], [9.251, 1.604, 16.639], [1.237, 7.914, 18.047], [3.154, 7.791, 23.415], [4.466, 4.77, 15.183], [4.624, 0.34, 19.316], [8.406, 4.874, 18.085], [6.654, 5.351, 23.363], [6.529, -0.362, 18.991], [6.654, 7.792, 23.42], [3.26, 8.379, 17.708], [6.66, 9.226, 21.893], [8.412, 0.135, 21.408], [1.036, 6.009, 19.22], [8.164, 6.151, 19.498], [6.652, 3.978, 21.889], [9.751, 5.776, 14.639], [10.152, 2.545, 23.417], [3.154, 0.102, 23.357], [8.406, 6.641, 22.991], [3.153, 2.542, 23.415], [0.144, 4.157, 19.712], [1.55, 9.493, 16.481], [1.406, 8.11, 21.593], [10.15, 5.352, 23.359], [3.157, 9.226, 21.89], [1.173, 0.172, 15.8], [6.25, 8.554, 15.23], [7.659, 7.748, 18.12], [2.13, 1.114, 15.542], [3.373, 7.054, 16.073], [8.789, 4.666, 12.386], [10.176, 3.088, 15.579], [5.236, 6.796, 13.442], [4.276, 8.791, 11.943], [5.616, -0.12, 15.43], [8.025, 8.132, 16.133], [3.613, 1.727, 16.957], [0.622, 8.513, 16.98], [5.288, 7.661, 17.574], [5.229, 2.039, 18.386], [7.368, 6.22, 15.84], [1.248, 2.685, 14.295], [7.303, 0.314, 18.083], [10.368, 0.372, 15.476], [6.331, 7.583, 18.419]]}, "run_times": ["melt and quench of 2 cells with the learned potential PET-MAD, 64 runs (164 atoms): 2,344 to 6,112 s each on 4 vCPUs (AMD EPYC, Intel Xeon).", "r²SCAN relaxation, 128 runs (164 atoms): 100 to 1,274 s each on 16 vCPUs (AMD EPYC, Intel Xeon).", "HSE06 single point, 4 runs (164 atoms): 484 to 896 s each on 16 vCPUs (AMD EPYC, Intel Xeon)."]}